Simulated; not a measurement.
{"formula": "Ti2ReZn", "space_group": "P4/mmm", "property": "optical response and colour of a metal", "method": {"name": "r²SCAN", "program": "dft", "known_error": "In our tests on 21 metals, its reflectance near 633 nm missed the measured one by 4 percentage points in the median, but by 19 to 28 in copper, TiN and AuAl₂, and in an earlier test by 38 in VN."}, "notes": ["The spectrum is that of independent particles, without local fields or spin–orbit coupling. The free electrons' damping isn't calculated, but taken as 0.1 eV. The transitions between bands are smeared by 0.1 eV, and their lifetimes, which would smooth peaks and dips, are left out.", "A reflectance is a flat surface's at normal incidence, and the colour is that of its mirror reflection in daylight. They and ε are means over polarisations. The film is free-standing and has that mean ε, and the sunlight is AM1.5G. The sphere is far smaller than the wavelength, and a value for a range is a mean over photon energy. The dip is the lowest clear local minimum from 390 to 750 nm, and its place is only rough.", "The lowest plasmon is taken as the first energy at which ε₁ rises through zero with an ε₂ under 2, or under 5 if that zero is sharp. The strongest peak of energy loss can lie far higher. Over 8 eV ε₁ often grazes zero, so the plasmon can be many eV wide, and another zero could have counted. Its energy hasn't been tested against measurement."], "caution": "The crystal's structure or ground state is in some doubt; see the notes after the results.", "structure": {"cell": {"a": 3.166, "c": 6.078}, "sites": [["Ti", "2g", 0, 0, 0.2394], ["Re", "1c", 0.5, 0.5, 0], ["Zn", "1d", 0.5, 0.5, 0.5]], "relaxed_in": "r²SCAN", "starting_structure": "a calculated one from the Open Quantum Materials Database"}, "values": {"unscreened_plasma_energy_of_free_electrons_eV": 3.71, "least_unscreened_plasma_energy_over_polarisations_eV": 3.63, "polarisation_of_plasmon_and_onset": "none, as they are those of the mean ε", "lowest_plasmon_eV": 15.68, "interband_onset_eV": null, "reflectance_percent": {"450 nm": 55, "550 nm": 48, "633 nm": 49, "650 nm": 49}, "permittivity_at_633_nm": {"ε1": 11, "ε2": 20}, "dip_in_reflectance": {"wavelength_nm": 540, "reflectance_percent": 48}, "interband_ε2": {"0.5 eV": 47, "0.75 eV": 22, "1 eV": 15, "1.25 eV": 22, "1.5 eV": 25, "2 eV": 20, "3 eV": 26, "5 eV": 13}, "colour_CIELAB": {"L*": 75, "a*": 3, "b*": -5, "C*": 6}, "sunlight_absorbed_by_an_opaque_piece_percent": 47, "daylight_through_a_10_nm_film_percent": 21, "width_of_hyperbolic_range_eV": 0.0, "absorption_of_a_small_sphere_in_water_um2_per_um3": {"400 to 700 nm": 8.2, "700 to 1350 nm": 4.5}, "mean_interband_ε2_from_800_to_2500_nm": 23}, "ground_state": {"method": "r²SCAN", "program": "dft", "energy_above_hull_meV_per_atom": 0, "magnetic_order": "none"}, "notes_on_the_results": {"notes": ["The free electrons' plasma energy is 3.71 eV (3.7 across c and 3.6 along c). The mean ε₁ first rises through zero at 0.87 eV, but with an ε₂ of 19 that is too damped to count as a plasmon. The lowest zero that is sharp, or has little loss, is the plasmon at 15.68 eV.", "Up to 8 eV, the mean ε₂ of the transitions between bands has local peaks of 25 at 1.5 eV and 28 at 2.8 eV. It is already over 1 at 0.3 eV, the lowest energy that is looked at, so no onset is given. A clear window, in which it stays under 1 just above the plasmon, is looked for only where the plasmon lies under 5 eV.", "At 633 nm, depending on the polarisation, it reflects 52% across c and 44% along c, a contrast of 8 points.", "Between 0.5 and 5 eV, a small sphere of it in water absorbs with its most prominent peak at 0.93 eV, where its cross-section for each volume is 4.8 μm² per μm³ and ε is −2.8 + 15i for the polarisation that absorbs most. By 5 eV that cross-section has risen further, to 39. The sphere's plasmon needs ε₁ near −3.5 and a small ε₂.", "From 3.17 eV to 3.53 eV, ε₁ is negative for one polarisation and positive for another, and that is the widest of several such stretches. But to count as hyperbolic it has to be larger in size than ε₂ in both, and no such range is 0.05 eV wide. Within that stretch it comes nearest at 3.33 eV, where ε is −1.4 + 20i across c and 1.6 + 22i along c.", "The remaining notes are on the crystal's structure and ground state.", "Learned potentials relaxed some other structures of this formula and put them higher, and DFT didn't calculate them, so one may still be lower."]}, "run_times": {"this_property": ["r²SCAN single point with independent-particle optics (4 atoms, 968 k-points, 484-point k-mesh for the optics, 61 bands, k·p interpolation between the k-points): 59 s on 4 vCPUs (Intel Xeon)."]}}